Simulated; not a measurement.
{"formula": "Li3P7", "space_group": "P2_12_12_1", "property": "point defect", "of": {"defect": "C on P's site", "site": ["P", "4a", 0.0334, 0.9298, 0.2343]}, "method": {"name": "HSE06 supercell at one k-point, with the atoms held where r²SCAN left them after a search in PBEsol, and corrected for its size", "program": "VASP 6.6.1, with our DFT code for the band gap and the permittivities, and pydefect 0.10.1 for the correction", "known_error": "Only two deep acceptors' levels were checked, which were 0.06 and 0.13 eV deeper than measured; it binds localised holes less deeply than our study in r²SCAN, by up to 2 eV in the widest gaps."}, "notes": ["Only the nearest neighbours are listed, so longer bonds may be left out.", "The remaining notes are on the crystal's structure and ground state.", "The gap in r²SCAN is typically 20 to 30% too narrow, by our tests."], "caution": "Some of these results are doubtful; see the notes after them.", "values": {"host_band_gap_eV": 2.54, "stable_charges": [1, -1], "transition_levels": [{"charges": "+1/-1", "above_valence_band_eV": 0.61, "below_conduction_band_eV": 1.93}]}, "structure": {"cell": {"a": 7.625, "b": 9.831, "c": 10.536}, "sites": [["Li", "4a", 0.0703, 0.0255, 0.0147], ["Li", "4a", 0.0977, 0.801, 0.8093], ["Li", "4a", 0.1508, 0.6929, 0.3161], ["P", "4a", 0.0334, 0.9298, 0.2343], ["P", "4a", 0.0339, 0.9436, 0.566], ["P", "4a", 0.0945, 0.6334, 0.0048], ["P", "4a", 0.1265, 0.2816, 0.0046], ["P", "4a", 0.1366, 0.0483, 0.3882], ["P", "4a", 0.1841, 0.4287, 0.6178], ["P", "4a", 0.218, 0.3747, 0.1805]], "relaxed_in": "r²SCAN", "starting_structure": "a calculated one from the Materials Project"}, "ground_state": {"method": "r²SCAN", "program": "our DFT code", "energy_above_hull_meV_per_atom": 3, "magnetic_order": "none"}, "notes_on_the_results": {"notes": ["Charges from +1 to −1 were calculated, in a supercell of 80 atoms whose images lie 12.4 Å apart. There, at one mean-value k-point, away from Γ, VASP relaxed twelve defect structures with PBEsol, and then, with r²SCAN, the best at each charge that the defect held. A relaxation stops, often at its first step in the second functional, once it is predicted to gain under 4 meV more in the first or 8 meV in the second, and that gain is counted. One that runs out of steps may have up to 50 meV left. The size correction (after Kumagai and Oba) uses a static permittivity of 9.1 to 10.4 by axis. Of three sites it is on the one that is lowest at a charge of −1, by 0.05 and 0.08 eV in PBEsol. Its other charges were started only there, and on another site its levels may differ. Of the seven sites that P has, only three were calculated.", "VASP then ran HSE06 on four of the defect's structures and on the perfect cell, with the atoms held. Those are the states that were stable in r²SCAN or might become so, and the hybrid hasn't tested any other charge. The valence-band top is the perfect cell's highest level, moved by r²SCAN's step from its k-point to the true top, and the gap of 2.5 eV is HSE06's by our DFT code.", "As the Fermi level rises through the gap, the defect's charge goes from +1 to −1. (+1/−1) lies 0.61 eV above the valence-band top and 1.93 eV below the conduction-band bottom. It takes more than one electron at once (negative U), and there the charge 0 lies 0.17 eV higher.", "Counting from the valence-band top, the study from r²SCAN's energies, in the same gap, has (+1/0) at 0.47 eV; (0/−1) at 0.63 eV. That study's energy at a charge of 0 isn't plain r²SCAN's, whose self-interaction tends to spread a carrier. The trapped hole's energy is taken from its orbital, as calculated in the same structure without that carrier.", "At a charge of −1, it has 2 P at 1.73 to 1.78 Å and 1 Li at 2.11 Å, where P had 2 P at 2.15 to 2.18 Å and 1 Li at 2.51 Å, and lies 0.3 Å off the site. At a charge of +1, it has 3 P at 1.84 to 1.90 Å and 2 Li at 2.23 to 2.26 Å, where P had 2 P at 2.15 to 2.18 Å and 1 Li at 2.51 Å, and lies 0.8 Å off the site, and one Li atom has moved 1.1 Å towards the defect's site.", "With self-interaction taken out, the study in r²SCAN traps a hole 0.63 eV from the valence-band top, at a charge of 0. Methods can differ by half an eV or more on such a carrier, even on one structure.", "HSE06 often makes so wide a gap too narrow, by a few tenths of an eV or, in the widest, by over 2 eV, so levels may lie further from one edge or both than is given, and one just inside the true gap may be missed."]}, "run_times": {"this_property": ["Our DFT code, r²SCAN single point (40 atoms, 3×3×3 k-mesh): 8 s on 16 vCPUs (AMD EPYC).", "Our DFT code, HSE06 single point with band energies (40 atoms, 3×3×3 k-mesh, bands at 3 k-points): 4.7 min on 32 vCPUs (AMD EPYC).", "Our DFT code, r²SCAN single point with band energies (40 atoms, 36 k-points, bands at 4 k-points): 13 s on 16 vCPUs (AMD EPYC).", "Our DFT code, r²SCAN DFPT Γ-point phonons, permittivity and Born charges with their ground state (40 atoms, 24 k-points, further k-points of its own for the field's response): 3.8 min on 16 vCPUs (AMD EPYC).", "pydefect, finite-size charge corrections, 30 runs: 2 to 5 s each on 4 vCPUs (AMD EPYC), summing to 85 s.", "Its runs, timed or not, include those on the perfect crystal, and the semilocal search for the defect's structures."]}}